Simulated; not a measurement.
{"subject": "Diffusion of one Re adatom on bare InAs(110)", "series": ["Adatoms on bare InAs(110), in which the adatom changes", "Re adatoms on bare faces of compounds and semiconductors, in which the substrate changes"], "substrate": "The cell has In₃₀As₃₀ and one adatom, in 12.90 × 12.16 Å at 90°, and is 24.6 Å high. The slab was cut from the bulk crystal, with 5 atomic layers and a bare, relaxed back. The lowest 2 are held. Its lattice constants are r²SCAN+rVV10's. The clean slab was relaxed in each semilocal method, also from one random shake, which found nothing lower by over 0.02 eV.", "method": {"r²SCAN+rVV10": "Plane-wave PAW in the DFT code, with a cutoff of 450 eV (the middle of a smooth one), 2 × 2 k-points shifted off Γ, Gaussian smearing of 0.01 eV extrapolated to zero, and a dipole correction. Spin is collinear, with a free moment. Each site and saddle is converged to 0.03 eV/Å on DFT's own forces, and each saddle's DFT curvature along its path is negative or nearly zero, unless a doubt says otherwise. Forces had an SCF tolerance of 1e-6 eV an atom, which is looser than the default. Each energy had the default, and the program's search for lower electronic states.", "rev-vdW-DF2": "Converged in the same way in the same cell, with a cutoff of 420 eV. r²SCAN+rVV10's points didn't give its barriers, so it had a search of its own, from those paths.", "PBEsol": "Converged in the same way in the same cell, with a cutoff of 420 eV. Its points began at r²SCAN+rVV10's, and it had no search of its own for other sites or paths.", "HSE06+D3(BJ)": "Single points on r²SCAN+rVV10's structures, at 420 eV, with the search for lower electronic states. D3 has its published weights, under which its coefficients can jump along a path, so the barriers are HSE06's without it. Only each route's highest saddle was repeated.", "search": "The learned potential PET-MAD-S v1.6.0 and then PET-OMat-S v1.0.0, corrected to this case's 19 r²SCAN+rVV10 points, proposed the structures. From 16 unlike places it found 0 sites and traced 0 paths between sites. Exchange with the surface's atoms isn't covered. Every energy here is DFT's, but which sites a saddle joins, and the stability of each point in other directions, rest on that corrected potential. Routes that stop at a minimum beneath the surface weren't sought.", "left_out": "The energies have no zero-point or thermal part, and no spin–orbit coupling. The cell is neutral, and the surface has no defects but those named."}, "known_errors": ["Against 87 measured barriers on flat faces, mostly of metals, r²SCAN+rVV10's median error is 26% (0.08 eV), more often too high than too low, which misses our mark of 20%. Between cases that share an adatom or a substrate and differ by over 0.1 eV, it has the right order in 169 of 186 pairs, with a mean error of 47% of the mean difference. The measurements have errors too, and those of different laboratories sometimes differ severalfold. Only 9 of them aren't on metals (Ge(001), Si(001), TiO2(110), graphene), and there the median error is 31% (0.09 eV), or 26% in PBEsol.", "Against 26 measured adsorption energies of metal atoms, nearly all on metals, r²SCAN+rVV10's median error is 26% (0.53 eV; always guessing the measured median gives 15%), and it binds too strongly in 21. That misses our mark of 10%.", "A harder search from other starts, begun on another potential, was made for 19 random cases of this sort (4 slower ones, on the less symmetric faces above all, had not ended, and may do worse). It changed 1 of 18 barriers by over 0.03 eV (+0.12 eV), and 3 more had a value in only one of the searches. Rearranged structures are only met by chance, and it met one over 0.1 eV below the usual search's lowest in 4 of those cases. In one its lowest site was 0.1 eV (3%) lower.", "Thicker or wider slabs of this sort weren't tried with an adatom."], "meanings": "An adsorption energy is from the clean slab and the free atom, and is negative where the atom binds. A barrier for hopping is the highest saddle on the lowest route that was found from the adatom's lowest site to a copy of it, less that site's energy. A structure counts as rearranged, and not as a site, if an atom of the slab has left its place, or if the adatom lies over 2 Å below where it would touch the slab from above (by covalent radii).", "doubts": ["Some of these results are doubtful; see the notes after them."], "energies_eV": {"adsorption energy": {"rev-vdW-DF2": -2.63}, "adsorption energy in the rearranged structure": {"r²SCAN+rVV10": -4.506, "PBEsol": -5.668, "HSE06+D3(BJ)": -4.065}}, "not_found": ["r²SCAN+rVV10 has no barrier for hopping in the easiest direction, as the starts that were followed sank or reacted on the learned potential. That is no proof that DFT has no site on the surface.", "rev-vdW-DF2 has no barrier for hopping in the easiest direction, as the paths that were tried lead down into a rearranged structure."], "agreement_between_methods": ["They agree on the sign of each energy that more than one of them gives."], "sites_and_saddles_in_r²SCAN+rVV10": {"rearranged structure": {"place": "beneath the surface", "nearest_neighbours_A": "1 As at 2.29, 1 As at 2.51, 1 As at 2.58, 1 As at 2.76, 1 In at 2.80, 1 In at 2.84", "height_over_the_clean_slab's_outermost_atom_A": -1.79, "most_displaced_atom_of_the_slab": "In, by 3.61 Å, with its neighbours 1 As at 2.82, 1 As at 2.90, 1 In at 2.98, 1 As at 3.13, 1 In at 3.57, 1 Re at 3.57 Å", "adatom's_Bader_charge_e": 0.22, "adatom's_Hirshfeld_moment_muB": 0.83, "cell's_moment_muB": 1.0, "highest_filled_and_lowest_empty_level_at_the_sampled_k_points_from_the_vacuum_eV": {"r²SCAN+rVV10": [-4.97, -4.4], "HSE06+D3(BJ)": [-5.09, -4.07]}, "atoms_around_the_adatom_A": "Re 0.00 0.00 0.00; As -0.04 -0.48 2.24; As -1.81 1.61 -0.69; As 1.92 1.57 -0.69; As 0.08 -1.02 -2.56; In -1.93 -1.97 0.47; In 2.13 -1.79 0.57; In -2.50 1.06 2.32"}}, "in_the_other_searches": {"rev-vdW-DF2": {"lowest site": {"nearest_neighbours_A": "2 As at 2.32, 1 In at 2.50", "size_of_the_adatom's_moment_muB": 0.84}}}, "clean_surface": {"band_edges_on_a_Γ_centred_2x2_mesh_from_the_vacuum_eV": {"r²SCAN+rVV10": [-5.1, -4.14], "HSE06+D3(BJ)": [-5.23, -3.97]}, "the_same_at_the_k_points_of_the_adatom's_runs,_which_can_miss_the_edges": {"r²SCAN+rVV10": [-5.4, -3.71], "HSE06+D3(BJ)": [-5.54, -3.54]}}, "free_atom": {"moment_muB": {"r²SCAN+rVV10": 5.0, "rev-vdW-DF2": 5.0, "PBEsol": 5.0, "HSE06+D3(BJ)": 5.0}}, "notes_on_the_results": {"doubts": ["The search met a structure in which the atom has gone beneath the surface, or displaced or reacted with its atoms, and which is 2.46 eV lower in rev-vdW-DF2. So any barriers are those of a metastable adatom, and the barrier to that structure, which wasn't calculated, may be lower."]}, "run_times": ["r²SCAN+rVV10 relaxation of a clean slab (60 atoms): 108 s on 16 vCPUs (AMD EPYC).", "search for sites and paths on the learned potential PET-MAD-S v1.6.0 (61 atoms): 153 s on 8 vCPUs (Intel Xeon).", "r²SCAN+rVV10 single points that steer the search in the DFT code, 5 runs (61 atoms): 16 to 23 s each on one H100.", "search for sites and paths on the learned potential PET-OMat-S v1.0.0, corrected to the DFT points so far, 7 runs (61 atoms): 42 to 748 s each on 8 vCPUs (AMD EPYC, Intel Xeon).", "r²SCAN+rVV10 points that settle a minimum, and its search for lower states, in the DFT code (61 atoms): 68 s on one H100.", "r²SCAN+rVV10 single point of a clean slab, with the search for lower states, in the DFT code (60 atoms): 151 s on 16 vCPUs (AMD EPYC).", "r²SCAN+rVV10 states of a free atom in the DFT code (1 atoms): 34 s on 8 vCPUs (AMD EPYC).", "r²SCAN+rVV10 single point of a clean slab, for its band edges, in the DFT code (60 atoms): 16 s on one H200.", "rev-vdW-DF2 relaxation of a clean slab, 2 runs (60 atoms): 60 to 90 s each on 16 vCPUs (AMD EPYC).", "rev-vdW-DF2 single point of a clean slab, with the search for lower states, in the DFT code (60 atoms): 99 s on 16 vCPUs (AMD EPYC).", "rev-vdW-DF2 states of a free atom in the DFT code (1 atoms): 17 s on 8 vCPUs (AMD EPYC).", "rev-vdW-DF2 points that settle a minimum, and its search for lower states, in the DFT code, 2 runs (61 atoms): 36 to 45 s each on one H100.", "rev-vdW-DF2 single points that steer the search in the DFT code, 4 runs (61 atoms): 13 to 23 s each on one H100.", "PBEsol relaxation of a clean slab, 2 runs (60 atoms): 11 to 75 s each on 16 vCPUs (AMD EPYC).", "PBEsol single point of a clean slab, with the search for lower states, in the DFT code (60 atoms): 97 s on 16 vCPUs (AMD EPYC).", "PBEsol states of a free atom in the DFT code (1 atoms): 11 s on 8 vCPUs (AMD EPYC).", "PBEsol points that settle a minimum, and its search for lower states, in the DFT code (61 atoms): 35 s on one H100.", "HSE06+D3(BJ) single point of a clean slab, with the search for lower states, in the DFT code (60 atoms): 39 s on one H200.", "HSE06+D3(BJ) states of a free atom in the DFT code (1 atoms): 40 s on 8 vCPUs (AMD EPYC 9755).", "HSE06+D3(BJ) single point of a clean slab, for its band edges, in the DFT code (60 atoms): 11 s on one H200.", "HSE06+D3(BJ) single points, with the search for lower states, in the DFT code (61 atoms): 41 s on one H100."]}